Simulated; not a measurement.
{"formula": "TaWZn4", "space_group": "F-43m", "property": "orbital make-up of the electronic states", "method": {"name": "r²SCAN, with Löwdin's projections of the states", "program": "our DFT code", "known_error": "In our tests on 61 crystals, our DFT code and VASP agreed within 0.05 eV on a centre and 1 point on a share nine times in ten, but another choice of orbitals often changes a share by 10 to 60% of itself, and typically moves a centre by 0.1 eV, or by 0.3 for an early metal's d and 0.7 for a metal's p."}, "notes": ["Our DFT code projects the states on free atoms' orbitals, made orthogonal by Löwdin's method, and our own script averages over energy, so counts and shares are approximate.", "A shell's centre is the mean energy of the middle 80% of its filled states, over all its element's atoms, and its marks are the means around their 10% and 90% points. Its count includes its share of the bonds, so a formally empty shell has one too.", "In our tests against measurement (in arXiv:1505.05245 and arXiv:2007.11150), r²SCAN put the d states of Zn and Cd 1.6 to 3.2 eV too high.", "Energies are from the Fermi level, and states are counted down to −17 eV. A shell may have gaps between its marks, so its centre is a mean and needn't be a level. Weight in a distant band can pull a mark far out, and the centre too.", "Densities of states are of both spins, and are converged to about 5%, except beside narrow peaks and in dips. Those at the Fermi level are averaged over about 0.1 eV, so beside a steep edge they take in its tail.", "The rest of the states lies in shells that aren't named, such as most elements' outer s, or in no orbital, as between the atoms. Most metals' empty p shells aren't projected on, so their neighbours' counts and shares take in part of that weight.", "These states are calculated without spin–orbit coupling, which would split Ta 5d and W 5d."], "structure": {"cell": {"a": 6.955}, "sites": [["Ta", "4a", 0, 0, 0], ["W", "4c", 0.25, 0.25, 0.25], ["Zn", "16e", 0.6246, 0.6246, 0.6246]], "relaxed_in": "r²SCAN", "starting_structure": "a calculated one from the Alexandria database"}, "values": {"filled_shells": {"Ta 5d": {"electrons_per_atom": 4.5, "centre_eV": -2.09, "lower_mark_eV": -6.2, "upper_mark_eV": -0.8}, "W 5d": {"electrons_per_atom": 5.5, "centre_eV": -1.84, "lower_mark_eV": -5.2, "upper_mark_eV": -0.6}, "Zn 3d": {"electrons_per_atom": 9.9, "centre_eV": -7.68, "lower_mark_eV": -8.5, "upper_mark_eV": -7.0}}, "states_at_the_fermi_level_per_eV_per_atom": 0.33, "mean_states_per_eV_per_atom_in_ranges_from_the_fermi_level": {"−1.5 to 0 eV": 0.7, "−0.3 to 0 eV": 0.38, "0 to 0.3 eV": 0.3, "0 to 1.5 eV": 0.25}, "shares_at_the_fermi_level_percent": {"W 5d": 35, "Ta 5d": 23, "Zn 3d": 3, "the rest": 39}, "states_at_the_fermi_level_per_eV_per_atom_of_its_element": {"Ta 5d": 0.46, "W 5d": 0.68, "Zn 3d": 0.016}}, "ground_state": {"method": "r²SCAN", "program": "our DFT code", "energy_above_hull_meV_per_atom": 14, "magnetic_order": "none"}, "notes_on_the_results": {"notes": ["Within 1.5 eV of the Fermi level the density of states, per eV and atom and averaged over about 0.1 eV, is highest (1.50) at −1.10 eV. It stays above half of that from −1.63 to −0.93 eV, which reaches beyond those 1.5 eV. Within 1.5 eV of the Fermi level it is lowest (0.096) at +0.70 eV."]}, "run_times": {"this_property": ["Our DFT code, r²SCAN single point with density of states (6 atoms, 9×9×9 k-mesh, 16×16×16 k-mesh for the density of states): 22 s on 4 vCPUs (AMD EPYC)."]}}